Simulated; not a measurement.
{"material": "ZrO2 with Gd on 6.25% of the cation sites, Ga on 6.25% of the cation sites and compensating vacancies on 3.12% of the O sites, stress-free", "series": ["ZrO2 with 2 X on cation sites, 2 Ga on cation sites and 2 anion vacancies, in a cell of 32 formula units, stress-free: the element X changes", "Fluorite oxides with 2 Gd on cation sites, 2 Ga on cation sites and 2 anion vacancies, in a cell of 32 formula units, stress-free: the host changes", "ZrO2 with n Gd on cation sites, n Ga on cation sites and n anion vacancies, in a cell of 32 formula units, stress-free: the number n changes"], "method": "Plane-wave PAW DFT in our DFT code, with static nuclei, in a neutral periodic cell of 32 formula units, Zr28Gd2Ga2O62. Structures were searched with the learned potential PET-MAD, which also proposed the steps, and relaxed on r²SCAN+rVV10's forces at the k-point (¼, ¼, ¼). Values in r²SCAN, PBEsol and LDA are each relaxed again in that functional, on its own lattice, and HSE06's are single points on the r²SCAN+rVV10 structures. Energies, gaps and charges are taken on four k-points that include Γ, after a search for lower electronic states, which also tries spin in the main method, and in the others if the gap is narrow. A gap is between the last filled and the first empty level there, a defect's included. The smooth cutoff is centred at 570 eV, or 510 eV in HSE06. The cell's edges are free and its angles held, but for the monoclinic phase's own. The polar phase's long axis is a, its polar and spacer layers alternate along b, and its polar axis is c. Space groups are those of the pure oxides. Each phase was tested for a plateau by relaxing its atoms further, towards 0.001 eV/Å, and then its cell if they moved, and any fall of over 0.5 meV per formula unit was kept. The cations are in one fixed quasi-random arrangement. The 4f shell of Gd is held in the core. Coordinations are Hoppe's effective ones, with their weighted bond lengths. PET-MAD tried each compensating vacancy or guest anion on each site in turn, separately in each stress-free phase. With several such vacancies that reaches only a few of their arrangements, so a phase's lowest one may lie several to tens of meV per formula unit under the one that is given. The search for the tetragonal phase leans against forms in which Hf and Zr lose their eighth bond, and of two searches for a sevenfold phase, one that keeps it whole is preferred to one that half collapses. Two cells' levels are lined up by the mean electrostatic potential at their O atoms. There is no vibrational, surface or interface energy.", "known_errors": ["The checks against measurements give mean differences, for r²SCAN+rVV10 unless another method is named. Our marks were set beforehand. A value's is in brackets, and changes between compositions or stresses have to be within 50% of their size, with 80% going the right way.", "The polar phase's lattice constants, against measured ones of HfO2 with Ce, Y or Zr and of ZrO2: 0.6% off on 16 values (mark 1%). This met our marks.", "The HSE06 gap, against a film of Hf0.5Zr0.5O2: 6% too high on 1 value (mark 10%). This met our marks.", "The tetragonal phase's energy over the monoclinic's at 0 K, against the heats of that change in hot HfO2 and ZrO2: 28% too high on 2 values (mark 30%); the change is 98% off. This missed our marks.", "Whether the dopants with which one lab found a high remanent polarisation (Y, La, Sr, Ba, Nd, Sm and Er) favour polar over monoclinic HfO2, at 6.25%, more than those with a low one (Al, Ga, In, Mg, Co and Ni): 42 of 42 pairs go the right way. This met our marks. The order within either group wasn't tested.", "Which way HfO2's phases move with more Y, Sr, Ba, Mg or Ce, against experiment: 5 of 6 go the right way. This met our marks. The wrong one is Mg's.", "Other dopants weren't checked, nor the effects of vacancies or strain.", "VASP's r²SCAN+rVV10 differs by 6% on 23 energies (of 36 meV per formula unit on average).", "In undoped crystals, on 33 energies (of 47 meV per formula unit on average), the differences from the RPA are 6% for r²SCAN+rVV10, 33% for r²SCAN, 13% for PBEsol, 35% for LDA and 50% for HSE06.", "A doped cell's stress-free phases are searched twice, the second time harder. So a lower form may remain.", "Another quasi-random arrangement of the dopants changed 84 energies between phases by 24% on average, and 28 meV per formula unit at most."], "doubts": ["Some of these results are doubtful; see the notes after them."], "energy_over_the_polar_phase_meV_per_formula_unit": {"monoclinic (P2₁/c)": {"r²SCAN+rVV10": -17.1, "r²SCAN": -30.0, "PBEsol": -32.1, "HSE06": -43.4, "methods_agree_on_the_sign": "yes among these, but the polar phase isn't kept in LDA"}, "antipolar orthorhombic (Pbca)": {"r²SCAN+rVV10": -0.3, "r²SCAN": 5.7, "PBEsol": 2.4, "HSE06": 8.8, "methods_agree_on_the_sign": "too close to tell among these, but the polar phase isn't kept in LDA"}, "tetragonal (P4₂/nmc)": {"r²SCAN+rVV10": -35.1, "r²SCAN": -26.6, "PBEsol": -32.1, "HSE06": -24.9, "methods_agree_on_the_sign": "yes among these, but the polar phase isn't kept in LDA"}}, "lowest_of_these": {"r²SCAN+rVV10": "tetragonal", "r²SCAN": "monoclinic", "PBEsol": "monoclinic or tetragonal (within 2 meV)", "HSE06": "monoclinic"}, "r²SCAN+rVV10_over_the_polar_phase_in_two_other_quasi_random_arrangements_searched_once_meV_per_formula_unit": [{"monoclinic": -26.6, "antipolar": -8.9, "tetragonal": -28.1}, {"monoclinic": -26.6, "antipolar": 4.6, "tetragonal": -26.3}], "changes": {"from": "ZrO2, stress-free", "the monoclinic (P2₁/c) phase's energy over the polar phase's, in meV per formula unit": {"r²SCAN+rVV10": 17.1, "r²SCAN": 20.4, "PBEsol": 20.6, "HSE06": 19.3, "methods_agree_on_the_sign": "yes among these, but the polar phase isn't kept in LDA"}, "the antipolar orthorhombic (Pbca) phase's energy over the polar phase's, in meV per formula unit": {"r²SCAN+rVV10": 13.5, "r²SCAN": 15.7, "PBEsol": 13.6, "HSE06": 16.2, "methods_agree_on_the_sign": "yes among these, but the polar phase isn't kept in LDA"}, "the tetragonal (P4₂/nmc) phase's energy over the polar phase's, in meV per formula unit": {"r²SCAN+rVV10": -61.9, "r²SCAN": -57.0, "PBEsol": -58.1, "HSE06": -56.6, "methods_agree_on_the_sign": "yes among these, but the polar phase isn't kept in LDA"}, "the polar phase's gap, in eV": {"r²SCAN+rVV10": -0.41, "r²SCAN": -0.34, "PBEsol": -0.33, "HSE06": -0.41, "methods_agree_on_the_sign": "yes among these, but the polar phase isn't kept in LDA"}, "the polar phase's last filled and first empty levels, in eV": {"HSE06": [0.05, -0.37]}}, "phases": {"polar orthorhombic (Pca2₁)": {"search": "PET-MAD relaxed 379 starts, of which 143 kept this phase, and r²SCAN+rVV10 refined 18.", "r²SCAN+rVV10": {"a_b_c_A": [5.272, 5.074, 5.116], "volume_per_cation_site_A3": 34.22, "by_element": {"Gd": {"coordination": 6.7, "bond_A": 2.306, "bader_charge_e": 2.21}, "Zr": {"coordination": 6.5, "bond_A": 2.138, "bader_charge_e": 2.68}, "Ga": {"coordination": 4.9, "bond_A": 1.957, "bader_charge_e": 1.99}, "O": {"coordination": 3.3, "bond_A": 2.13, "bader_charge_e": -1.35}}, "mean_anion_shifts_from_fluorite_A": {"tetragonal_along_a": 0.342, "polar_along_c": 0.241, "antipolar_along_c": 0.243}, "rms_shift_from_the_pure_phase_A": 0.17}, "r²SCAN": {"a_b_c_A": [5.292, 5.093, 5.128]}, "PBEsol": {"a_b_c_A": [5.26, 5.063, 5.105]}, "gap_eV": {"r²SCAN+rVV10": 3.99, "r²SCAN": 4.06, "PBEsol": 3.54, "HSE06": 5.11}, "lowest_sites_found": [{"what": "anion vacancy", "bonded_sites": ["Ga", "Zr", "Zr"], "nearest_dopant_A": 2.1, "nearest_vacancy_A": 2.8}, {"what": "anion vacancy", "bonded_sites": ["Ga", "Zr", "Zr"], "nearest_dopant_A": 2.2, "nearest_vacancy_A": 2.8}]}, "monoclinic (P2₁/c)": {"search": "PET-MAD relaxed 171 starts, of which 171 kept this phase, and r²SCAN+rVV10 refined 15.", "r²SCAN+rVV10": {"a_b_c_A": [5.319, 5.148, 5.197], "angles_deg": [90.0, 90.0, 98.5], "volume_per_cation_site_A3": 35.18, "by_element": {"Gd": {"coordination": 6.8, "bond_A": 2.311, "bader_charge_e": 2.21}, "Zr": {"coordination": 6.5, "bond_A": 2.134, "bader_charge_e": 2.68}, "Ga": {"coordination": 4.6, "bond_A": 1.957, "bader_charge_e": 1.99}, "O": {"coordination": 3.3, "bond_A": 2.131, "bader_charge_e": -1.34}}}, "r²SCAN": {"a_b_c_A": [5.343, 5.168, 5.209], "angles_deg": [90.0, 90.0, 98.9]}, "PBEsol": {"a_b_c_A": [5.315, 5.148, 5.192], "angles_deg": [90.0, 90.0, 99.2]}, "LDA": {"a_b_c_A": [5.264, 5.104, 5.15], "angles_deg": [90.0, 90.0, 98.9]}, "gap_eV": {"r²SCAN+rVV10": 4.22, "r²SCAN": 4.26, "PBEsol": 3.72, "LDA": 3.7, "HSE06": 5.34}, "last_filled_and_first_empty_levels'_shifts_from_the_polar_phase_eV": {"HSE06": [-0.06, 0.17]}, "lowest_sites_found": [{"what": "anion vacancy", "bonded_sites": ["Ga", "Zr", "Zr"], "nearest_dopant_A": 2.1, "nearest_vacancy_A": 8.6}, {"what": "anion vacancy", "bonded_sites": ["Ga", "Zr", "Zr"], "nearest_dopant_A": 2.1, "nearest_vacancy_A": 8.6}]}, "antipolar orthorhombic (Pbca)": {"search": "PET-MAD relaxed 187 starts, of which 181 kept this phase, and r²SCAN+rVV10 refined 18.", "r²SCAN+rVV10": {"a_b_c_A": [5.215, 5.067, 5.117], "volume_per_cation_site_A3": 33.8, "by_element": {"Gd": {"coordination": 6.7, "bond_A": 2.316, "bader_charge_e": 2.2}, "Zr": {"coordination": 6.6, "bond_A": 2.142, "bader_charge_e": 2.68}, "Ga": {"coordination": 5.4, "bond_A": 1.99, "bader_charge_e": 2.01}, "O": {"coordination": 3.4, "bond_A": 2.138, "bader_charge_e": -1.35}}}, "r²SCAN": {"a_b_c_A": [5.226, 5.079, 5.13]}, "PBEsol": {"a_b_c_A": [5.203, 5.057, 5.104]}, "LDA": {"a_b_c_A": [5.161, 5.022, 5.064]}, "gap_eV": {"r²SCAN+rVV10": 4.08, "r²SCAN": 4.11, "PBEsol": 3.6, "LDA": 3.59, "HSE06": 5.21}, "last_filled_and_first_empty_levels'_shifts_from_the_polar_phase_eV": {"HSE06": [0.04, 0.14]}, "lowest_sites_found": [{"what": "anion vacancy", "bonded_sites": ["Ga", "Zr", "Zr"], "nearest_dopant_A": 2.1, "nearest_vacancy_A": 4.7}, {"what": "anion vacancy", "bonded_sites": ["Gd", "Zr", "Zr"], "nearest_dopant_A": 2.0, "nearest_vacancy_A": 4.7}]}, "tetragonal (P4₂/nmc)": {"search": "PET-MAD relaxed 171 starts, of which 171 kept this phase, and r²SCAN+rVV10 refined 18.", "r²SCAN+rVV10": {"a_b_c_A": [5.134, 5.135, 5.093], "volume_per_cation_site_A3": 33.57, "by_element": {"Gd": {"coordination": 7.9, "bond_A": 2.353, "bader_charge_e": 2.23}, "Zr": {"coordination": 6.6, "bond_A": 2.149, "bader_charge_e": 2.69}, "Ga": {"coordination": 4.1, "bond_A": 1.893, "bader_charge_e": 1.99}, "O": {"coordination": 3.3, "bond_A": 2.142, "bader_charge_e": -1.35}}, "rms_shift_from_the_pure_phase_A": 0.25, "share_of_Hf_and_Zr_with_eight_bonds_of_those_that_vacancies_allow": 0.86}, "r²SCAN": {"a_b_c_A": [5.149, 5.147, 5.105]}, "PBEsol": {"a_b_c_A": [5.12, 5.121, 5.081]}, "LDA": {"a_b_c_A": [5.077, 5.077, 5.042]}, "gap_eV": {"r²SCAN+rVV10": 4.38, "r²SCAN": 4.39, "PBEsol": 3.89, "LDA": 3.9, "HSE06": 5.51}, "last_filled_and_first_empty_levels'_shifts_from_the_polar_phase_eV": {"HSE06": [-0.1, 0.3]}, "lowest_sites_found": [{"what": "anion vacancy", "bonded_sites": ["Zr", "Zr", "Zr", "Zr"], "nearest_dopant_A": 4.0, "nearest_vacancy_A": 5.7}, {"what": "anion vacancy", "bonded_sites": ["Zr", "Zr", "Zr", "Zr"], "nearest_dopant_A": 4.2, "nearest_vacancy_A": 5.7}]}, "non-polar orthorhombic (Pbcn)": {"search": "PET-MAD relaxed 387 starts, of which 0 kept this phase, and r²SCAN+rVV10 refined 2.", "not_found": "In r²SCAN+rVV10 it relaxed to a structure nearer to the tetragonal phase. It ended 0.27 Å rms from the pure tetragonal phase, with 1 atom over 0.7 Å from its sites, and 13% of the way to the antipolar phase. That end lies at -12.6 meV per formula unit from the polar phase."}}, "r²SCAN+rVV10_structure_of_the_polar_phase": {"cell_A": [[10.545, 0.0, 0.0], [0.0, 10.149, 0.0], [0.0, 0.0, 10.232]], "fractional_positions": {"Gd": "0.0141 0.0045 0.0030; 0.5059 0.5094 0.4990", "Zr": "0.0153 0.0069 0.5007; 0.9863 0.2424 0.2528; 0.9808 0.2428 0.7462; 0.0167 0.5050 0.0008; 0.0126 0.5027 0.5018; 0.9872 0.7379 0.2491; 0.9841 0.7417 0.7453; 0.2421 0.0068 0.2478; 0.2289 0.0298 0.7602; 0.2673 0.2564 0.0131; 0.2622 0.2393 0.4978; 0.2370 0.5173 0.7512; 0.2576 0.7315 0.0094; 0.2568 0.7289 0.4784; 0.5206 0.0267 0.0159; 0.5102 0.0024 0.4990; 0.4885 0.2553 0.2584; 0.4823 0.2432 0.7526; 0.5169 0.5158 0.9935; 0.4904 0.7426 0.2441; 0.7396 0.0086 0.2524; 0.7289 0.0043 0.7541; 0.7678 0.2479 0.0000; 0.7611 0.2373 0.4991; 0.7353 0.5093 0.2466; 0.7379 0.5066 0.7487; 0.7678 0.7421 0.9937; 0.7656 0.7395 0.4946", "Ga": "0.2202 0.4930 0.2599; 0.5120 0.7221 0.7306", "O": "0.1443 0.1420 0.1322; 0.1151 0.1372 0.3762; 0.1266 0.1495 0.6245; 0.1241 0.1535 0.8722; 0.0702 0.4015 0.1750; 0.1797 0.4049 0.4262; 0.0674 0.4118 0.6818; 0.1883 0.4175 0.9273; 0.1451 0.6272 0.1326; 0.1068 0.6368 0.3767; 0.1369 0.6436 0.6230; 0.1101 0.6443 0.8771; 0.0933 0.8855 0.1734; 0.1822 0.9030 0.4236; 0.0849 0.9047 0.6727; 0.2088 0.8950 0.9042; 0.3918 0.1262 0.1352; 0.3641 0.0969 0.3809; 0.3752 0.1020 0.6316; 0.3698 0.1069 0.8877; 0.3196 0.3593 0.1812; 0.4278 0.3241 0.4314; 0.3209 0.3534 0.6717; 0.4310 0.3490 0.9251; 0.4021 0.6284 0.1089; 0.3493 0.6049 0.3504; 0.3791 0.6491 0.6255; 0.3682 0.6312 0.8687; 0.3440 0.8674 0.1387; 0.4245 0.8379 0.4201; 0.6382 0.1462 0.1272; 0.6140 0.1380 0.3765; 0.6290 0.1331 0.6286; 0.6137 0.1506 0.8807; 0.5679 0.4142 0.1727; 0.6817 0.3971 0.4144; 0.5711 0.4053 0.6917; 0.6879 0.4165 0.9318; 0.6429 0.6455 0.1195; 0.6203 0.6505 0.3668; 0.6438 0.6406 0.6230; 0.6139 0.6506 0.8668; 0.5776 0.9113 0.1796; 0.6784 0.9074 0.4322; 0.5393 0.8967 0.6868; 0.6635 0.9064 0.9288; 0.8823 0.1151 0.1329; 0.8649 0.1048 0.3797; 0.8831 0.1024 0.6264; 0.8557 0.1116 0.8710; 0.8227 0.3483 0.1740; 0.9316 0.3367 0.4302; 0.8179 0.3413 0.6725; 0.9370 0.3386 0.9266; 0.8900 0.6117 0.1217; 0.8648 0.6028 0.3737; 0.8866 0.6085 0.6229; 0.8656 0.6020 0.8732; 0.8298 0.8509 0.1664; 0.9306 0.8429 0.4217; 0.8154 0.8448 0.6724; 0.9218 0.8380 0.9091"}}, "notes_on_the_results": {"doubts": ["In LDA, the polar phase relaxed to a structure nearer to the tetragonal phase. It ended 0.21 Å rms from the pure tetragonal phase, with 0 atoms over 0.7 Å from its sites, and 16% of the way to the polar phase."]}, "run_times": ["one phase's search with PET-MAD, and its r²SCAN+rVV10 relaxations in our DFT code, 20 runs (94 atoms): 657 to 7,172 s each on 8 vCPUs (AMD EPYC, AMD EPYC 9755, Intel Xeon).", "tighter r²SCAN+rVV10 relaxations of the phases in our DFT code, 12 runs (94 atoms): 49 to 174 s each on 8 vCPUs (AMD EPYC, Intel Xeon).", "r²SCAN+rVV10 single points in our DFT code, with a search for lower electronic states and Bader charges (94 atoms): 1,460 s on 8 vCPUs (Intel Xeon).", "the phases, bands and saddle relaxed again in r²SCAN, in our DFT code, with steps from PET-MAD (94 atoms): 208 s on 8 vCPUs (AMD EPYC).", "tighter r²SCAN relaxations of the phases in our DFT code (94 atoms): 197 s on 8 vCPUs (Intel Xeon).", "r²SCAN single points in our DFT code, with a search for lower electronic states (94 atoms): 321 s on 8 vCPUs (Intel Xeon).", "the phases, bands and saddle relaxed again in PBEsol, in our DFT code, with steps from PET-MAD (94 atoms): 166 s on 8 vCPUs (Intel Xeon).", "tighter PBEsol relaxations of the phases in our DFT code (94 atoms): 417 s on 8 vCPUs (Intel Xeon).", "PBEsol single points in our DFT code, with a search for lower electronic states (94 atoms): 201 s on 8 vCPUs (AMD EPYC 9755).", "the phases, bands and saddle relaxed again in LDA, in our DFT code, with steps from PET-MAD (94 atoms): 389 s on 8 vCPUs (Intel Xeon).", "tighter LDA relaxations of the phases in our DFT code (94 atoms): 156 s on 8 vCPUs (Intel Xeon).", "LDA single points in our DFT code, with a search for lower electronic states (94 atoms): 377 s on 8 vCPUs (Intel Xeon).", "HSE06 single points in our DFT code, with a search for lower electronic states (94 atoms): 1,607 s on 16 vCPUs (Intel Xeon).", "r²SCAN+rVV10 single points in our DFT code, with a search for lower electronic states, 2 runs (94 atoms): 265 to 411 s each on 8 vCPUs (Intel Xeon)."]}